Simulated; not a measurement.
{"formula": "Ta2Mn3Ge", "space_group": "P6_3/mmc", "property": "optical response and colour of a metal", "method": {"name": "r²SCAN", "program": "dft", "known_error": "In our tests on 21 metals, its reflectance near 633 nm missed the measured one by 4 percentage points in the median, but by 19 to 28 in copper, TiN and AuAl₂, and in an earlier test by 38 in VN."}, "notes": ["The spectrum is that of independent particles, without local fields or spin–orbit coupling. The free electrons' damping isn't calculated, but taken as 0.1 eV. The transitions between bands are smeared by 0.1 eV, and their lifetimes, which would smooth peaks and dips, are left out.", "A reflectance is a flat surface's at normal incidence, and the colour is that of its mirror reflection in daylight. They and ε are means over polarisations. The film is free-standing and has that mean ε, and the sunlight is AM1.5G. The sphere is far smaller than the wavelength, and a value for a range is a mean over photon energy.", "These are the figures of the magnetic order that is given, and can change much with that order. The plasma energy and colour can be far off if the moments are false.", "The lowest plasmon is taken as the first energy at which ε₁ rises through zero with an ε₂ under 2, or under 5 if that zero is sharp. The strongest peak of energy loss can lie far higher. Over 8 eV ε₁ often grazes zero, so the plasmon can be many eV wide, and another zero could have counted. Its energy hasn't been tested against measurement.", "The remaining notes are on the crystal's structure and ground state.", "r²SCAN can give a metal moments that are too large, or that the real one lacks, and can choose the wrong order."], "structure": {"cell": {"a": 4.943, "c": 7.903}, "sites": [["Ta", "4f", "1/3", "2/3", 0.0651], ["Mn", "6h", 0.8279, 0.6558, 0.25], ["Ge", "2a", 0, 0, 0]], "relaxed_in": "r²SCAN", "starting_structure": "a calculated one, made by putting other elements into a structure from the Materials Project or the Crystallography Open Database and relaxing it with the learned potential PET-OMat"}, "values": {"unscreened_plasma_energy_of_free_electrons_eV": 2.52, "polarisation_of_plasmon_and_onset": "none, as they are those of the mean ε", "lowest_plasmon_eV": 20.71, "interband_onset_eV": null, "reflectance_percent": {"450 nm": 54, "550 nm": 56, "633 nm": 56, "650 nm": 56}, "permittivity_at_633_nm": {"ε1": 1.9, "ε2": 25}, "interband_ε2": {"0.5 eV": 72, "0.75 eV": 58, "1 eV": 52, "1.25 eV": 54, "1.5 eV": 31, "2 eV": 25, "3 eV": 17, "5 eV": 12}, "colour_CIELAB": {"L*": 79, "a*": 0, "b*": 2, "C*": 2}, "sunlight_absorbed_by_an_opaque_piece_percent": 40, "daylight_through_a_10_nm_film_percent": 19, "width_of_hyperbolic_range_eV": 0.0, "absorption_of_a_small_sphere_in_water_um2_per_um3": {"400 to 700 nm": 12, "700 to 1350 nm": 3.9}, "mean_interband_ε2_from_800_to_2500_nm": 52}, "ground_state": {"method": "r²SCAN", "program": "dft", "energy_above_hull_meV_per_atom": 0, "magnetic_order": "antiferromagnetic"}, "notes_on_the_results": {"notes": ["The mean ε₁ first rises through zero at 0.40 eV, but with an ε₂ of 96 that is too damped to count as a plasmon. The lowest zero that is sharp, or has little loss, is the plasmon at 20.71 eV.", "The mean ε₂ of the transitions between bands is already over 1 at 0.3 eV, the lowest energy that is looked at, so no onset is given. A clear window, in which it stays under 1 just above the plasmon, is looked for only where the plasmon lies under 5 eV.", "At 633 nm, depending on the polarisation, it reflects 55% across c and 58% along c, a contrast of 3 points.", "The absorption of a small sphere of it in water has no strong, clear peak between 0.5 and 5 eV, but rises to 44 μm² per μm³ by 5 eV. The sphere's plasmon needs ε₁ near −3.5 and a small ε₂.", "From 4.15 eV to 4.58 eV, ε₁ is negative for one polarisation and positive for another, and that is the widest of several such stretches. But to count as hyperbolic it has to be larger in size than ε₂ in both, and no such range is 0.05 eV wide. Within that stretch it comes nearest at 4.44 eV, where ε is −1.7 + 13i across c and 1.3 + 15i along c."]}, "run_times": {"this_property": ["r²SCAN single point with independent-particle optics (12 atoms, 700 k-points, 190 bands, k·p interpolation between the k-points, spin-polarised): 1.8 min on 16 vCPUs (AMD EPYC)."]}}